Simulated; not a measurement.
{"material": "amorphous Tm₀.₇Sc₀.₃O₁.₅ on GaN", "family": "amorphous insulators on GaN and silicon carbide", "design": {"channel": "GaN", "host": "Tm", "guest": "Sc", "share": 0.3, "nitrogen": 0}, "what": "one periodic stack of amorphous Tm₀.₇Sc₀.₃O₁.₅ and GaN(0001), with two interfaces", "formula": "Ga120Sc12Tm28H18N120O69", "method": "Quenched from the melt with the learned potential PET-MAD, and partly relaxed in r²SCAN (our DFT code) with the channel's inner planes held. The barriers use this stack's line-up, HSE06 edges for the channel, and dielectric-dependent PBE0 edges for the vibrating glass. The channel is two mirrored halves, whose backs are capped with hydrogen and face each other across a gap.", "check_against_measurements": {"summary": "Barriers for holes were compared with 18 photoemission values from three groups, mostly of simple oxides on GaN. A change of insulator within one group's values was 0.63 eV off, against 1.03 eV for predicting no change, but among the metal oxides alone it was hardly better than predicting no change. Barriers for electrons failed the same check (1.6 eV off, no better than no change), and oxynitrides, the interface's own dipole and the other properties are unchecked.", "properties": {"barrier for holes": {"bar": "missed, with an error in a change of 0.63 eV, where 0.5 was allowed and predicting no change gives 1.03", "least_change_taken_as_resolved": "0.65 eV"}}, "failed": {"barrier for electrons": "an error in a change of 1.63 eV, against a bar of 0.50 and 1.60 for predicting no change"}}, "known_limit": "Against 12 measured cases on GaN and SiC, ten of this method's conduction edges were within about 0.8 eV, as often high as low. MgO's was about 3 eV too low, and that of an oxide of Al and Ti 1.5 eV too high. So a change in the barrier for electrons between insulators was no better than predicting none. Where our DFT code holds a lanthanide's 4f shell in the core, it uses pslibrary's PAW files with an added f projector. That projector was set by agreement with VASP, so a repeat in VASP isn't wholly independent.", "caveats": ["The learned potential treated Tm as Lu. DFT has Tm with its 4f shell in the core, so the edges leave out any 4f levels.", "By our own rule, a cell is partly crystallised if its cations' strongest Bragg peak is over half a perfect crystal's. Glassy ones have 0.15 to 0.4 of it, and some lie between.", "The hybrid's gaps of these glasses can miss those of real films by about 2 eV either way. Silica's is 9.9 eV against a measured 8.9 (Afanas'ev and Stesmans, 2000), and MgO's barriers on GaN are 2.3 eV for holes and 0.1 for electrons, against a measured 1.2 and 2.8 (Supardan and colleagues, 2019)."], "quench_ps": 13.8, "partly_crystallised": false, "strongest_bragg_peak_of_the_cations": 0.34, "barriers_ev": {"electrons": 1.426, "holes": 1.276}, "r2scan_gap_at_one_k_point_ev": 2.154, "largest_force_left_ev_angstrom": 0.036, "structure_from_learned_potential": {"lattice_angstrom": [[9.567, 5.524, 0.0], [-9.567, 5.524, 0.0], [0.0, 0.0, 44.967]], "sites_fractional": [["Ga", 0.0011, 0.5033, 0.6257], ["Ga", 0.1676, 0.835, 0.6241], ["Ga", 0.0018, 0.0043, 0.6236], ["Ga", 0.1605, 0.3347, 0.622], ["Ga", 0.3322, 0.6698, 0.6249], ["Ga", 0.3342, 0.1723, 0.6239], ["Ga", 0.5007, 0.5053, 0.6216], ["Ga", 0.6703, 0.8389, 0.6244], ["Ga", 0.5004, 0.0019, 0.6246], ["Ga", 0.6672, 0.3361, 0.6225], ["Ga", 0.838, 0.6725, 0.6209], ["Ga", 0.8351, 0.1703, 0.6244], ["N", 0.1661, 0.6691, 0.6099], ["N", 0.334, 0.0036, 0.6106], ["N", 0.1672, 0.1699, 0.6093], ["N", 0.3315, 0.503, 0.6097], ["N", 0.5009, 0.8358, 0.6102], ["N", 0.5005, 0.3367, 0.6089], ["N", 0.6687, 0.672, 0.6092], ["N", 0.8357, 0.0049, 0.6095], ["N", 0.6668, 0.1679, 0.6101], ["N", 0.8357, 0.5026, 0.6094], ["N", 0.0048, 0.8393, 0.6089], ["N", 0.9962, 0.3368, 0.609], ["Ga", 0.1664, 0.6666, 0.5665], ["Ga", 0.3335, 0.0003, 0.5666], ["Ga", 0.1667, 0.1667, 0.566], ["Ga", 0.3328, 0.5008, 0.5661], ["Ga", 0.5, 0.8335, 0.5667], ["Ga", 0.4999, 0.3333, 0.5658], ["Ga", 0.6669, 0.6679, 0.5658], ["Ga", 0.8336, 0.0007, 0.5663], ["Ga", 0.6668, 0.1663, 0.5664], ["Ga", 0.8344, 0.5, 0.5661], ["Ga", 0.0014, 0.8347, 0.5658], ["Ga", 0.9989, 0.3338, 0.566], ["N", 0.0, 0.5, 0.552], ["N", 0.1667, 0.8333, 0.552], ["N", 0.0, 0.0, 0.552], ["N", 0.1667, 0.3333, 0.552], ["N", 0.3333, 0.6667, 0.552], ["N", 0.3333, 0.1667, 0.552], ["N", 0.5, 0.5, 0.552], ["N", 0.6667, 0.8333, 0.552], ["N", 0.5, 0.0, 0.552], ["N", 0.6667, 0.3333, 0.552], ["N", 0.8333, 0.6667, 0.552], ["N", 0.8333, 0.1667, 0.552], ["Ga", 0.0, 0.5, 0.5084], ["Ga", 0.1667, 0.8333, 0.5084], ["Ga", 0.0, 0.0, 0.5084], ["Ga", 0.1667, 0.3333, 0.5084], ["Ga", 0.3333, 0.6667, 0.5084], ["Ga", 0.3333, 0.1667, 0.5084], ["Ga", 0.5, 0.5, 0.5084], ["Ga", 0.6667, 0.8333, 0.5084], ["Ga", 0.5, 0.0, 0.5084], ["Ga", 0.6667, 0.3333, 0.5084], ["Ga", 0.8333, 0.6667, 0.5084], ["Ga", 0.8333, 0.1667, 0.5084], ["N", 0.1667, 0.6667, 0.4942], ["N", 0.3333, 1.0, 0.4942], ["N", 0.1667, 0.1667, 0.4942], ["N", 0.3333, 0.5, 0.4942], ["N", 0.5, 0.8333, 0.4942], ["N", 0.5, 0.3333, 0.4942], ["N", 0.6667, 0.6667, 0.4942], ["N", 0.8333, 1.0, 0.4942], ["N", 0.6667, 0.1667, 0.4942], ["N", 0.8333, 0.5, 0.4942], ["N", 0.0, 0.8333, 0.4942], ["N", 1.0, 0.3333, 0.4942], ["Ga", 0.1667, 0.6667, 0.4507], ["Ga", 0.3333, 1.0, 0.4507], ["Ga", 0.1667, 0.1667, 0.4507], ["Ga", 0.3333, 0.5, 0.4507], ["Ga", 0.5, 0.8333, 0.4507], ["Ga", 0.5, 0.3333, 0.4507], ["Ga", 0.6667, 0.6667, 0.4507], ["Ga", 0.8333, 1.0, 0.4507], ["Ga", 0.6667, 0.1667, 0.4507], ["Ga", 0.8333, 0.5, 0.4507], ["Ga", 0.0, 0.8333, 0.4507], ["Ga", 1.0, 0.3333, 0.4507], ["N", 0.0, 0.5, 0.4364], ["N", 0.1667, 0.8333, 0.4364], ["N", 0.0, 0.0, 0.4364], ["N", 0.1667, 0.3333, 0.4364], ["N", 0.3333, 0.6667, 0.4364], ["N", 0.3333, 0.1667, 0.4364], ["N", 0.5, 0.5, 0.4364], ["N", 0.6667, 0.8333, 0.4364], ["N", 0.5, 0.0, 0.4364], ["N", 0.6667, 0.3333, 0.4364], ["N", 0.8333, 0.6667, 0.4364], ["N", 0.8333, 0.1667, 0.4364], ["Ga", 0.0, 0.5, 0.3929], ["Ga", 0.1667, 0.8333, 0.3929], ["Ga", 0.0, 0.0, 0.3929], ["Ga", 0.1667, 0.3333, 0.3929], ["Ga", 0.3333, 0.6667, 0.3929], ["Ga", 0.3333, 0.1667, 0.3929], ["Ga", 0.5, 0.5, 0.3929], ["Ga", 0.6667, 0.8333, 0.3929], ["Ga", 0.5, 0.0, 0.3929], ["Ga", 0.6667, 0.3333, 0.3929], ["Ga", 0.8333, 0.6667, 0.3929], ["Ga", 0.8333, 0.1667, 0.3929], ["N", 0.1667, 0.6667, 0.3787], ["N", 0.3333, 1.0, 0.3787], ["N", 0.1667, 0.1667, 0.3787], ["N", 0.3333, 0.5, 0.3787], ["N", 0.5, 0.8333, 0.3787], ["N", 0.5, 0.3333, 0.3787], ["N", 0.6667, 0.6667, 0.3787], ["N", 0.8333, 1.0, 0.3787], ["N", 0.6667, 0.1667, 0.3787], ["N", 0.8333, 0.5, 0.3787], ["N", 0.0, 0.8333, 0.3787], ["N", 1.0, 0.3333, 0.3787], ["H", 0.3333, 1.0, 0.356], ["H", 0.1667, 0.1667, 0.356], ["H", 0.3333, 0.5, 0.356], ["H", 0.5, 0.8333, 0.356], ["H", 0.6667, 0.6667, 0.356], ["H", 0.6667, 0.1667, 0.356], ["H", 0.8333, 0.5, 0.356], ["H", 0.0, 0.8333, 0.356], ["H", 1.0, 0.3333, 0.356], ["Ga", 0.9961, 0.4944, 0.9971], ["Ga", 0.1709, 0.8347, 0.0014], ["Ga", 0.0012, 0.9955, 0.9995], ["Ga", 0.1659, 0.3307, 0.0015], ["Ga", 0.3334, 0.6652, 0.0083], ["Ga", 0.3347, 0.1653, 0.0026], ["Ga", 0.4975, 0.496, 0.0007], ["Ga", 0.6663, 0.829, 0.998], ["Ga", 0.5029, 0.0002, 0.9994], ["Ga", 0.6625, 0.3338, 0.0005], ["Ga", 0.8285, 0.6598, 0.0014], ["Ga", 0.8322, 0.1677, 0.998], ["N", 0.1632, 0.6615, 0.0137], ["N", 0.3373, 0.9986, 0.0155], ["N", 0.1643, 0.1631, 0.0148], ["N", 0.3314, 0.4978, 0.0158], ["N", 0.5018, 0.8325, 0.0143], ["N", 0.4981, 0.3332, 0.0161], ["N", 0.6636, 0.6647, 0.0147], ["N", 0.8323, 0.9988, 0.0123], ["N", 0.6675, 0.1663, 0.0138], ["N", 0.8354, 0.4971, 0.0146], ["N", 0.9996, 0.8293, 0.0144], ["N", 0.9983, 0.3313, 0.0138], ["Ga", 0.1637, 0.6654, 0.0583], ["Ga", 0.3345, 0.0, 0.0583], ["Ga", 0.166, 0.1656, 0.058], ["Ga", 0.3335, 0.4981, 0.0592], ["Ga", 0.5027, 0.8355, 0.0584], ["Ga", 0.5004, 0.3335, 0.0585], ["Ga", 0.6663, 0.6668, 0.0578], ["Ga", 0.8334, 0.0004, 0.0566], ["Ga", 0.6674, 0.1671, 0.0573], ["Ga", 0.8338, 0.4994, 0.0576], ["Ga", 0.9996, 0.8331, 0.0577], ["Ga", 0.999, 0.3331, 0.0572], ["N", 0.0, 0.5, 0.072], ["N", 0.1667, 0.8333, 0.072], ["N", 0.0, 0.0, 0.072], ["N", 0.1667, 0.3333, 0.072], ["N", 0.3333, 0.6667, 0.072], ["N", 0.3333, 0.1667, 0.072], ["N", 0.5, 0.5, 0.072], ["N", 0.6667, 0.8333, 0.072], ["N", 0.5, 0.0, 0.072], ["N", 0.6667, 0.3333, 0.072], ["N", 0.8333, 0.6667, 0.072], ["N", 0.8333, 0.1667, 0.072], ["Ga", 0.0, 0.5, 0.1155], ["Ga", 0.1667, 0.8333, 0.1155], ["Ga", 0.0, 0.0, 0.1155], ["Ga", 0.1667, 0.3333, 0.1155], ["Ga", 0.3333, 0.6667, 0.1155], ["Ga", 0.3333, 0.1667, 0.1155], ["Ga", 0.5, 0.5, 0.1155], ["Ga", 0.6667, 0.8333, 0.1155], ["Ga", 0.5, 0.0, 0.1155], ["Ga", 0.6667, 0.3333, 0.1155], ["Ga", 0.8333, 0.6667, 0.1155], ["Ga", 0.8333, 0.1667, 0.1155], ["N", 0.1667, 0.6667, 0.1297], ["N", 0.3333, 1.0, 0.1297], ["N", 0.1667, 0.1667, 0.1297], ["N", 0.3333, 0.5, 0.1297], ["N", 0.5, 0.8333, 0.1297], ["N", 0.5, 0.3333, 0.1297], ["N", 0.6667, 0.6667, 0.1297], ["N", 0.8333, 1.0, 0.1297], ["N", 0.6667, 0.1667, 0.1297], ["N", 0.8333, 0.5, 0.1297], ["N", 0.0, 0.8333, 0.1297], ["N", 1.0, 0.3333, 0.1297], ["Ga", 0.1667, 0.6667, 0.1733], ["Ga", 0.3333, 1.0, 0.1733], ["Ga", 0.1667, 0.1667, 0.1733], ["Ga", 0.3333, 0.5, 0.1733], ["Ga", 0.5, 0.8333, 0.1733], ["Ga", 0.5, 0.3333, 0.1733], ["Ga", 0.6667, 0.6667, 0.1733], ["Ga", 0.8333, 1.0, 0.1733], ["Ga", 0.6667, 0.1667, 0.1733], ["Ga", 0.8333, 0.5, 0.1733], ["Ga", 0.0, 0.8333, 0.1733], ["Ga", 1.0, 0.3333, 0.1733], ["N", 0.0, 0.5, 0.1875], ["N", 0.1667, 0.8333, 0.1875], ["N", 0.0, 0.0, 0.1875], ["N", 0.1667, 0.3333, 0.1875], ["N", 0.3333, 0.6667, 0.1875], ["N", 0.3333, 0.1667, 0.1875], ["N", 0.5, 0.5, 0.1875], ["N", 0.6667, 0.8333, 0.1875], ["N", 0.5, 0.0, 0.1875], ["N", 0.6667, 0.3333, 0.1875], ["N", 0.8333, 0.6667, 0.1875], ["N", 0.8333, 0.1667, 0.1875], ["Ga", 0.0, 0.5, 0.231], ["Ga", 0.1667, 0.8333, 0.231], ["Ga", 0.0, 0.0, 0.231], ["Ga", 0.1667, 0.3333, 0.231], ["Ga", 0.3333, 0.6667, 0.231], ["Ga", 0.3333, 0.1667, 0.231], ["Ga", 0.5, 0.5, 0.231], ["Ga", 0.6667, 0.8333, 0.231], ["Ga", 0.5, 0.0, 0.231], ["Ga", 0.6667, 0.3333, 0.231], ["Ga", 0.8333, 0.6667, 0.231], ["Ga", 0.8333, 0.1667, 0.231], ["N", 0.1667, 0.6667, 0.2453], ["N", 0.3333, 1.0, 0.2453], ["N", 0.1667, 0.1667, 0.2453], ["N", 0.3333, 0.5, 0.2453], ["N", 0.5, 0.8333, 0.2453], ["N", 0.5, 0.3333, 0.2453], ["N", 0.6667, 0.6667, 0.2453], ["N", 0.8333, 1.0, 0.2453], ["N", 0.6667, 0.1667, 0.2453], ["N", 0.8333, 0.5, 0.2453], ["N", 0.0, 0.8333, 0.2453], ["N", 1.0, 0.3333, 0.2453], ["H", 0.3333, 1.0, 0.2679], ["H", 0.1667, 0.1667, 0.2679], ["H", 0.3333, 0.5, 0.2679], ["H", 0.5, 0.8333, 0.2679], ["H", 0.6667, 0.6667, 0.2679], ["H", 0.6667, 0.1667, 0.2679], ["H", 0.8333, 0.5, 0.2679], ["H", 0.0, 0.8333, 0.2679], ["H", 1.0, 0.3333, 0.2679], ["O", 0.8386, 0.1813, 0.9558], ["O", 0.7634, 0.9196, 0.7684], ["Tm", 0.6684, 0.1855, 0.6911], ["O", 0.1135, 0.2522, 0.9078], ["Tm", 0.691, 0.612, 0.8061], ["O", 0.0168, 0.1768, 0.8384], ["O", 0.3075, 0.3552, 0.846], ["O", 0.163, 0.8354, 0.6664], ["O", 0.4918, 0.149, 0.7234], ["O", 0.9963, 0.4786, 0.9556], ["O", 0.182, 0.4971, 0.7871], ["Tm", 0.3416, 0.5622, 0.751], ["O", 0.0009, 0.6637, 0.7202], ["O", 0.4121, 0.9116, 0.8999], ["Tm", 0.7565, 0.8363, 0.8721], ["Tm", 0.6294, 0.396, 0.8781], ["O", 0.5241, 0.6813, 0.7214], ["Tm", 0.3906, 0.5434, 0.8753], ["O", 0.1816, 0.5086, 0.7162], ["Tm", 0.4229, 0.0741, 0.869], ["O", 0.6833, 0.0181, 0.7157], ["O", 0.4963, 0.449, 0.9025], ["Sc", 0.701, 0.7391, 0.7439], ["O", 0.2763, 0.2908, 0.7847], ["O", 0.4276, 0.1429, 0.7829], ["O", 0.2681, 0.0951, 0.8395], ["Sc", 0.8454, 0.0094, 0.6901], ["O", 0.2963, 0.1229, 0.9009], ["O", 0.554, 0.6452, 0.7794], ["Sc", 0.1183, 0.4298, 0.9316], ["O", 0.8452, 0.3293, 0.7192], ["Sc", 0.59, 0.8457, 0.7929], ["Tm", 0.9152, 0.0022, 0.8092], ["Sc", 0.1689, 0.6636, 0.6931], ["O", 0.7952, 0.3375, 0.7759], ["O", 0.9823, 0.904, 0.8489], ["Tm", 0.4037, 0.9578, 0.7589], ["Tm", 0.583, 0.9077, 0.9233], ["O", 0.5928, 0.208, 0.9021], ["Tm", 0.2481, 0.7385, 0.8767], ["O", 0.1854, 0.8433, 0.961], ["Tm", 0.3352, 0.3059, 0.934], ["O", 0.615, 0.0471, 0.7843], ["O", 0.5638, 0.7282, 0.8969], ["Tm", 0.938, 0.0935, 0.9319], ["O", 0.6501, 0.8137, 0.9572], ["O", 0.2516, 0.5684, 0.9044], ["O", 0.6679, 0.3445, 0.6636], ["Sc", 0.1522, 0.9036, 0.8221], ["O", 0.1599, 0.9948, 0.7226], ["O", 0.3274, 0.8952, 0.8399], ["O", 0.3328, 0.1863, 0.6653], ["Tm", 0.2341, 0.6851, 0.8083], ["Tm", 0.814, 0.1559, 0.7532], ["Sc", 0.1442, 0.3277, 0.8089], ["O", 0.5076, 0.9896, 0.9588], ["O", 0.3986, 0.7681, 0.7747], ["Tm", 0.1503, 0.1512, 0.8682], ["O", 0.5594, 0.251, 0.8412], ["O", 0.4737, 0.4896, 0.9608], ["O", 0.3239, 0.3396, 0.7293], ["Tm", 0.5065, 0.8263, 0.6919], ["O", 0.8402, 0.7648, 0.9055], ["O", 0.3379, 0.1607, 0.9623], ["Tm", 0.3186, 0.3553, 0.6831], ["O", 0.1798, 0.3393, 0.9608], ["Tm", 0.3467, 0.0063, 0.9359], ["O", 0.8408, 0.1772, 0.6662], ["Tm", 0.4817, 0.3102, 0.7499], ["O", 0.3331, 0.8437, 0.7164], ["O", 0.0661, 0.9814, 0.7856], ["O", 0.849, 0.6787, 0.662], ["Tm", 0.0381, 0.8237, 0.7534], ["Sc", 0.626, 0.2284, 0.8], ["Tm", 0.929, 0.6802, 0.8717], ["O", 0.7072, 0.8369, 0.8262], ["O", 0.9909, 0.9897, 0.6646], ["Sc", 0.3906, 0.2685, 0.8163], ["O", 0.0019, 0.9799, 0.9581], ["Sc", 0.0139, 0.3484, 0.6925], ["O", 0.4992, 0.0112, 0.6662], ["Tm", 0.6428, 0.6346, 0.9337], ["O", 0.8643, 0.846, 0.7168], ["O", 0.7144, 0.5971, 0.8529], ["Tm", 0.679, 0.5191, 0.6825], ["Tm", 0.9957, 0.7951, 0.9387], ["O", 0.8144, 0.6527, 0.961], ["O", 0.681, 0.8612, 0.665], ["O", 0.6676, 0.4736, 0.7281], ["Tm", 0.7702, 0.3238, 0.9317], ["O", 0.5028, 0.5061, 0.6631], ["O", 0.02, 0.5058, 0.6665], ["Tm", 0.3261, 0.0183, 0.6913], ["O", 0.651, 0.3462, 0.9611], ["O", 0.9833, 0.1708, 0.719], ["Sc", 0.8457, 0.4864, 0.7439], ["O", 0.5789, 0.4011, 0.7937], ["O", 0.7797, 0.0049, 0.8999], ["Sc", 0.9915, 0.8329, 0.6865], ["O", 0.1047, 0.7789, 0.9008], ["O", 0.8285, 0.4833, 0.8966], ["O", 0.8353, 0.6697, 0.7708], ["O", 0.3307, 0.6863, 0.6654], ["O", 0.1954, 0.8327, 0.7819], ["O", 0.3309, 0.6455, 0.8448], ["Tm", 0.1272, 0.1533, 0.7493], ["O", 0.9907, 0.1885, 0.78], ["O", 0.0743, 0.6919, 0.8388], ["O", 0.1424, 0.3265, 0.6628]]}, "structure_after_r2scan": {"lattice_angstrom": [[9.567, 5.524, 0.0], [-9.567, 5.524, 0.0], [0.0, 0.0, 44.967]], "sites_fractional": [["Ga", 0.0031, 0.5038, 0.6259], ["Ga", 0.1695, 0.8365, 0.6241], ["Ga", 0.0031, 0.0049, 0.623], ["Ga", 0.1649, 0.3338, 0.6237], ["Ga", 0.3344, 0.6689, 0.6249], ["Ga", 0.3366, 0.175, 0.6247], ["Ga", 0.5031, 0.5042, 0.621], ["Ga", 0.6708, 0.8386, 0.6243], ["Ga", 0.5005, 0.0026, 0.6244], ["Ga", 0.6687, 0.3368, 0.622], ["Ga", 0.8396, 0.6728, 0.6207], ["Ga", 0.8366, 0.1706, 0.624], ["N", 0.1689, 0.6698, 0.6104], ["N", 0.3351, 0.004, 0.6103], ["N", 0.1684, 0.1705, 0.6094], ["N", 0.3333, 0.5025, 0.6097], ["N", 0.501, 0.8356, 0.6103], ["N", 0.5032, 0.3375, 0.6084], ["N", 0.6712, 0.6734, 0.6088], ["N", 0.8361, 0.0049, 0.6094], ["N", 0.6682, 0.168, 0.61], ["N", 0.8383, 0.5034, 0.6092], ["N", 0.0065, 0.8398, 0.6088], ["N", 0.0003, 0.3374, 0.6097], ["Ga", 0.1668, 0.6669, 0.5668], ["Ga", 0.3336, 0.0006, 0.5668], ["Ga", 0.1671, 0.1673, 0.5663], ["Ga", 0.3326, 0.5003, 0.5663], ["Ga", 0.4999, 0.8335, 0.5668], ["Ga", 0.4999, 0.3331, 0.5657], ["Ga", 0.6673, 0.6681, 0.5658], ["Ga", 0.8337, 0.0008, 0.5663], ["Ga", 0.6668, 0.1663, 0.5664], ["Ga", 0.8347, 0.5001, 0.5661], ["Ga", 0.0018, 0.8349, 0.5658], ["Ga", 0.9999, 0.3341, 0.5665], ["N", 0.0, 0.5, 0.552], ["N", 0.1667, 0.8333, 0.552], ["N", 0.0, 0.0, 0.552], ["N", 0.1667, 0.3333, 0.552], ["N", 0.3333, 0.6667, 0.552], ["N", 0.3333, 0.1667, 0.552], ["N", 0.5, 0.5, 0.552], ["N", 0.6667, 0.8333, 0.552], ["N", 0.5, 0.0, 0.552], ["N", 0.6667, 0.3333, 0.552], ["N", 0.8333, 0.6667, 0.552], ["N", 0.8333, 0.1667, 0.552], ["Ga", 0.0, 0.5, 0.5084], ["Ga", 0.1667, 0.8333, 0.5084], ["Ga", 0.0, 0.0, 0.5084], ["Ga", 0.1667, 0.3333, 0.5084], ["Ga", 0.3333, 0.6667, 0.5084], ["Ga", 0.3333, 0.1667, 0.5084], ["Ga", 0.5, 0.5, 0.5084], ["Ga", 0.6667, 0.8333, 0.5084], ["Ga", 0.5, 0.0, 0.5084], ["Ga", 0.6667, 0.3333, 0.5084], ["Ga", 0.8333, 0.6667, 0.5084], ["Ga", 0.8333, 0.1667, 0.5084], ["N", 0.1667, 0.6667, 0.4942], ["N", 0.3333, 1.0, 0.4942], ["N", 0.1667, 0.1667, 0.4942], ["N", 0.3333, 0.5, 0.4942], ["N", 0.5, 0.8333, 0.4942], ["N", 0.5, 0.3333, 0.4942], ["N", 0.6667, 0.6667, 0.4942], ["N", 0.8333, 1.0, 0.4942], ["N", 0.6667, 0.1667, 0.4942], ["N", 0.8333, 0.5, 0.4942], ["N", 0.0, 0.8333, 0.4942], ["N", 1.0, 0.3333, 0.4942], ["Ga", 0.1667, 0.6667, 0.4507], ["Ga", 0.3333, 1.0, 0.4507], ["Ga", 0.1667, 0.1667, 0.4507], ["Ga", 0.3333, 0.5, 0.4507], ["Ga", 0.5, 0.8333, 0.4507], ["Ga", 0.5, 0.3333, 0.4507], ["Ga", 0.6667, 0.6667, 0.4507], ["Ga", 0.8333, 1.0, 0.4507], ["Ga", 0.6667, 0.1667, 0.4507], ["Ga", 0.8333, 0.5, 0.4507], ["Ga", 0.0, 0.8333, 0.4507], ["Ga", 1.0, 0.3333, 0.4507], ["N", 0.0, 0.5, 0.4364], ["N", 0.1667, 0.8333, 0.4364], ["N", 0.0, 0.0, 0.4364], ["N", 0.1667, 0.3333, 0.4364], ["N", 0.3333, 0.6667, 0.4364], ["N", 0.3333, 0.1667, 0.4364], ["N", 0.5, 0.5, 0.4364], ["N", 0.6667, 0.8333, 0.4364], ["N", 0.5, 0.0, 0.4364], ["N", 0.6667, 0.3333, 0.4364], ["N", 0.8333, 0.6667, 0.4364], ["N", 0.8333, 0.1667, 0.4364], ["Ga", 0.0, 0.5, 0.3929], ["Ga", 0.1667, 0.8333, 0.3929], ["Ga", 0.0, 0.0, 0.3929], ["Ga", 0.1667, 0.3333, 0.3929], ["Ga", 0.3333, 0.6667, 0.3929], ["Ga", 0.3333, 0.1667, 0.3929], ["Ga", 0.5, 0.5, 0.3929], ["Ga", 0.6667, 0.8333, 0.3929], ["Ga", 0.5, 0.0, 0.3929], ["Ga", 0.6667, 0.3333, 0.3929], ["Ga", 0.8333, 0.6667, 0.3929], ["Ga", 0.8333, 0.1667, 0.3929], ["N", 0.1667, 0.6667, 0.3787], ["N", 0.3333, 1.0, 0.3787], ["N", 0.1667, 0.1667, 0.3787], ["N", 0.3333, 0.5, 0.3787], ["N", 0.5, 0.8333, 0.3787], ["N", 0.5, 0.3333, 0.3787], ["N", 0.6667, 0.6667, 0.3787], ["N", 0.8333, 1.0, 0.3787], ["N", 0.6667, 0.1667, 0.3787], ["N", 0.8333, 0.5, 0.3787], ["N", 0.0, 0.8333, 0.3787], ["N", 1.0, 0.3333, 0.3787], ["H", 0.3333, 1.0, 0.356], ["H", 0.1667, 0.1667, 0.356], ["H", 0.3333, 0.5, 0.356], ["H", 0.5, 0.8333, 0.356], ["H", 0.6667, 0.6667, 0.356], ["H", 0.6667, 0.1667, 0.356], ["H", 0.8333, 0.5, 0.356], ["H", 0.0, 0.8333, 0.356], ["H", 1.0, 0.3333, 0.356], ["Ga", 0.9969, 0.4929, 0.9972], ["Ga", 0.1687, 0.832, 0.0022], ["Ga", 0.0003, 0.9934, 0.9998], ["Ga", 0.1634, 0.3273, 0.0011], ["Ga", 0.3333, 0.6651, 0.008], ["Ga", 0.3333, 0.1633, 0.0015], ["Ga", 0.4961, 0.4958, 1.0], ["Ga", 0.6647, 0.8292, 0.998], ["Ga", 0.4995, 0.9991, 0.9989], ["Ga", 0.6613, 0.3323, 0.9996], ["Ga", 0.8255, 0.6579, 0.0015], ["Ga", 0.8281, 0.1644, 0.998], ["N", 0.1623, 0.6593, 0.0142], ["N", 0.3352, 0.9976, 0.0155], ["N", 0.164, 0.1615, 0.0148], ["N", 0.3291, 0.4958, 0.0152], ["N", 0.5008, 0.8327, 0.0144], ["N", 0.4969, 0.3324, 0.0154], ["N", 0.6613, 0.6639, 0.0147], ["N", 0.832, 0.9979, 0.0124], ["N", 0.6649, 0.1648, 0.0137], ["N", 0.8348, 0.4956, 0.0142], ["N", 0.9971, 0.8271, 0.0147], ["N", 0.9961, 0.3284, 0.0136], ["Ga", 0.1637, 0.665, 0.0584], ["Ga", 0.3345, 0.0004, 0.0581], ["Ga", 0.1662, 0.1655, 0.0578], ["Ga", 0.3332, 0.4977, 0.0587], ["Ga", 0.5026, 0.8358, 0.0582], ["Ga", 0.5002, 0.3334, 0.058], ["Ga", 0.6658, 0.6666, 0.0576], ["Ga", 0.8334, 0.0003, 0.0566], ["Ga", 0.6669, 0.1669, 0.057], ["Ga", 0.8337, 0.4991, 0.0573], ["Ga", 0.9991, 0.8328, 0.0578], ["Ga", 0.9987, 0.3326, 0.0571], ["N", 0.0, 0.5, 0.072], ["N", 0.1667, 0.8333, 0.072], ["N", 0.0, 0.0, 0.072], ["N", 0.1667, 0.3333, 0.072], ["N", 0.3333, 0.6667, 0.072], ["N", 0.3333, 0.1667, 0.072], ["N", 0.5, 0.5, 0.072], ["N", 0.6667, 0.8333, 0.072], ["N", 0.5, 0.0, 0.072], ["N", 0.6667, 0.3333, 0.072], ["N", 0.8333, 0.6667, 0.072], ["N", 0.8333, 0.1667, 0.072], ["Ga", 0.0, 0.5, 0.1155], ["Ga", 0.1667, 0.8333, 0.1155], ["Ga", 0.0, 0.0, 0.1155], ["Ga", 0.1667, 0.3333, 0.1155], ["Ga", 0.3333, 0.6667, 0.1155], ["Ga", 0.3333, 0.1667, 0.1155], ["Ga", 0.5, 0.5, 0.1155], ["Ga", 0.6667, 0.8333, 0.1155], ["Ga", 0.5, 0.0, 0.1155], ["Ga", 0.6667, 0.3333, 0.1155], ["Ga", 0.8333, 0.6667, 0.1155], ["Ga", 0.8333, 0.1667, 0.1155], ["N", 0.1667, 0.6667, 0.1297], ["N", 0.3333, 1.0, 0.1297], ["N", 0.1667, 0.1667, 0.1297], ["N", 0.3333, 0.5, 0.1297], ["N", 0.5, 0.8333, 0.1297], ["N", 0.5, 0.3333, 0.1297], ["N", 0.6667, 0.6667, 0.1297], ["N", 0.8333, 1.0, 0.1297], ["N", 0.6667, 0.1667, 0.1297], ["N", 0.8333, 0.5, 0.1297], ["N", 0.0, 0.8333, 0.1297], ["N", 1.0, 0.3333, 0.1297], ["Ga", 0.1667, 0.6667, 0.1733], ["Ga", 0.3333, 1.0, 0.1733], ["Ga", 0.1667, 0.1667, 0.1733], ["Ga", 0.3333, 0.5, 0.1733], ["Ga", 0.5, 0.8333, 0.1733], ["Ga", 0.5, 0.3333, 0.1733], ["Ga", 0.6667, 0.6667, 0.1733], ["Ga", 0.8333, 1.0, 0.1733], ["Ga", 0.6667, 0.1667, 0.1733], ["Ga", 0.8333, 0.5, 0.1733], ["Ga", 0.0, 0.8333, 0.1733], ["Ga", 1.0, 0.3333, 0.1733], ["N", 0.0, 0.5, 0.1875], ["N", 0.1667, 0.8333, 0.1875], ["N", 0.0, 0.0, 0.1875], ["N", 0.1667, 0.3333, 0.1875], ["N", 0.3333, 0.6667, 0.1875], ["N", 0.3333, 0.1667, 0.1875], ["N", 0.5, 0.5, 0.1875], ["N", 0.6667, 0.8333, 0.1875], ["N", 0.5, 0.0, 0.1875], ["N", 0.6667, 0.3333, 0.1875], ["N", 0.8333, 0.6667, 0.1875], ["N", 0.8333, 0.1667, 0.1875], ["Ga", 0.0, 0.5, 0.231], ["Ga", 0.1667, 0.8333, 0.231], ["Ga", 0.0, 0.0, 0.231], ["Ga", 0.1667, 0.3333, 0.231], ["Ga", 0.3333, 0.6667, 0.231], ["Ga", 0.3333, 0.1667, 0.231], ["Ga", 0.5, 0.5, 0.231], ["Ga", 0.6667, 0.8333, 0.231], ["Ga", 0.5, 0.0, 0.231], ["Ga", 0.6667, 0.3333, 0.231], ["Ga", 0.8333, 0.6667, 0.231], ["Ga", 0.8333, 0.1667, 0.231], ["N", 0.1667, 0.6667, 0.2453], ["N", 0.3333, 1.0, 0.2453], ["N", 0.1667, 0.1667, 0.2453], ["N", 0.3333, 0.5, 0.2453], ["N", 0.5, 0.8333, 0.2453], ["N", 0.5, 0.3333, 0.2453], ["N", 0.6667, 0.6667, 0.2453], ["N", 0.8333, 1.0, 0.2453], ["N", 0.6667, 0.1667, 0.2453], ["N", 0.8333, 0.5, 0.2453], ["N", 0.0, 0.8333, 0.2453], ["N", 1.0, 0.3333, 0.2453], ["H", 0.3333, 1.0, 0.2679], ["H", 0.1667, 0.1667, 0.2679], ["H", 0.3333, 0.5, 0.2679], ["H", 0.5, 0.8333, 0.2679], ["H", 0.6667, 0.6667, 0.2679], ["H", 0.6667, 0.1667, 0.2679], ["H", 0.8333, 0.5, 0.2679], ["H", 0.0, 0.8333, 0.2679], ["H", 1.0, 0.3333, 0.2679], ["O", 0.8244, 0.1671, 0.9556], ["O", 0.7647, 0.9221, 0.7676], ["Tm", 0.6671, 0.1859, 0.6907], ["O", 0.1359, 0.2743, 0.9063], ["Tm", 0.6983, 0.6206, 0.8064], ["O", 0.018, 0.1777, 0.8374], ["O", 0.3089, 0.3645, 0.8445], ["O", 0.165, 0.8346, 0.6664], ["O", 0.4951, 0.1515, 0.723], ["O", 0.0051, 0.4755, 0.9555], ["O", 0.1789, 0.5021, 0.7881], ["Tm", 0.3461, 0.5535, 0.7558], ["O", 0.0053, 0.6636, 0.721], ["O", 0.4299, 0.9275, 0.8995], ["Tm", 0.7732, 0.8536, 0.8723], ["Tm", 0.649, 0.4109, 0.8781], ["O", 0.5119, 0.6648, 0.7195], ["Tm", 0.4053, 0.5559, 0.8741], ["O", 0.1892, 0.5109, 0.7162], ["Tm", 0.4367, 0.0899, 0.8687], ["O", 0.6809, 0.0167, 0.7157], ["O", 0.5081, 0.4594, 0.9017], ["Sc", 0.7007, 0.7378, 0.7434], ["O", 0.2885, 0.317, 0.7825], ["O", 0.4305, 0.1509, 0.7822], ["O", 0.2796, 0.11, 0.8388], ["Sc", 0.8439, 0.0076, 0.6897], ["O", 0.3085, 0.1341, 0.9002], ["O", 0.5561, 0.6482, 0.7792], ["Sc", 0.1395, 0.4447, 0.9309], ["O", 0.8451, 0.3296, 0.7187], ["Sc", 0.595, 0.8514, 0.7933], ["Tm", 0.9228, 0.0041, 0.8074], ["Sc", 0.1667, 0.6664, 0.6946], ["O", 0.7996, 0.3405, 0.7755], ["O", 0.9944, 0.9124, 0.8481], ["Tm", 0.4114, 0.9646, 0.7584], ["Tm", 0.6083, 0.9394, 0.924], ["O", 0.6216, 0.2203, 0.8993], ["Tm", 0.2674, 0.7552, 0.8763], ["O", 0.1773, 0.8297, 0.9622], ["Tm", 0.344, 0.3064, 0.9327], ["O", 0.6182, 0.0519, 0.7843], ["O", 0.5783, 0.7475, 0.8964], ["Tm", 0.9646, 0.1155, 0.9343], ["O", 0.6483, 0.8201, 0.9573], ["O", 0.2682, 0.583, 0.9036], ["O", 0.6769, 0.3473, 0.663], ["Sc", 0.1685, 0.9194, 0.8215], ["O", 0.1541, 0.9957, 0.7215], ["O", 0.3424, 0.9112, 0.8393], ["O", 0.3431, 0.1868, 0.6644], ["Tm", 0.2423, 0.6949, 0.8083], ["Tm", 0.8156, 0.1567, 0.753], ["Sc", 0.1441, 0.3306, 0.8084], ["O", 0.4968, 0.9857, 0.9585], ["O", 0.4053, 0.7715, 0.7742], ["Tm", 0.1567, 0.1602, 0.8672], ["O", 0.5674, 0.2675, 0.8403], ["O", 0.4707, 0.4936, 0.96], ["O", 0.3312, 0.355, 0.7271], ["Tm", 0.5072, 0.8331, 0.693], ["O", 0.8462, 0.7691, 0.9053], ["O", 0.3335, 0.1535, 0.9613], ["Tm", 0.3395, 0.4749, 0.6877], ["O", 0.1661, 0.3207, 0.9601], ["Tm", 0.3292, 0.9888, 0.9346], ["O", 0.843, 0.1783, 0.6659], ["Tm", 0.4842, 0.3174, 0.748], ["O", 0.3329, 0.8452, 0.7161], ["O", 0.0825, 0.9954, 0.7845], ["O", 0.8535, 0.6792, 0.6616], ["Tm", 0.0449, 0.83, 0.7535], ["Sc", 0.6294, 0.236, 0.7996], ["Tm", 0.9471, 0.6973, 0.8717], ["O", 0.7151, 0.839, 0.8257], ["O", 0.9877, 0.9893, 0.6639], ["Sc", 0.3976, 0.2819, 0.8147], ["O", 0.0033, 0.9767, 0.9585], ["Sc", 0.0113, 0.3443, 0.6914], ["O", 0.4986, 0.0079, 0.6661], ["Tm", 0.6425, 0.6455, 0.933], ["O", 0.8561, 0.8404, 0.715], ["O", 0.733, 0.607, 0.8527], ["Tm", 0.6822, 0.5195, 0.6823], ["Tm", 0.9909, 0.7882, 0.9394], ["O", 0.8066, 0.6512, 0.9613], ["O", 0.6776, 0.8637, 0.6647], ["O", 0.6745, 0.4802, 0.7286], ["Tm", 0.7838, 0.3319, 0.9316], ["O", 0.5148, 0.5166, 0.6618], ["O", 0.0236, 0.5088, 0.6668], ["Tm", 0.3254, 0.0276, 0.6906], ["O", 0.6532, 0.3438, 0.9602], ["O", 0.9784, 0.1699, 0.7186], ["Sc", 0.8496, 0.4854, 0.7433], ["O", 0.5854, 0.4097, 0.7921], ["O", 0.8119, 0.0235, 0.901], ["Sc", 0.9931, 0.8368, 0.6857], ["O", 0.128, 0.8055, 0.9018], ["O", 0.8499, 0.5018, 0.898], ["O", 0.8388, 0.6863, 0.7706], ["O", 0.3367, 0.6678, 0.6666], ["O", 0.205, 0.8412, 0.7817], ["O", 0.3512, 0.6639, 0.8439], ["Tm", 0.1357, 0.1664, 0.7461], ["O", 0.9974, 0.1922, 0.7787], ["O", 0.0912, 0.705, 0.8394], ["O", 0.1569, 0.3392, 0.6644]]}, "definitions": "The barrier for holes is the channel's valence edge less the insulator's, and that for electrons is the insulator's conduction edge less the channel's. By our own rule, the glass's valence edge passes over one filled level for every 20 anions, which in oxides usually puts it 0.2 to 0.7 eV under the highest, and with nitrogen can put it further. Its conduction edge passes over up to as many empty levels that are spread over fewer than ten atoms.", "run_times": ["r²SCAN and HSE06 on the channel's crystal in our DFT code (4 atoms): 11 s on 16 vCPUs (Intel Xeon).", "melt, quench and vibrations of the glass with PET-MAD, 6 runs (100 atoms): 1,256 to 1,985 s each on 4 vCPUs (AMD EPYC, Intel Xeon).", "r²SCAN relaxation of the glass in our DFT code, 6 runs (100 atoms): 142 to 377 s each on 16 vCPUs (Intel Xeon).", "levels of the glass in our DFT code, once with HSE06 and twice with dielectric-dependent PBE0, 6 runs (100 atoms): 324 to 745 s each on 16 vCPUs (Intel Xeon).", "melt and quench of the insulator on the channel with PET-MAD, 10 runs (277 atoms): 905 to 1,553 s each on 16 vCPUs (AMD EPYC, Intel Xeon).", "r²SCAN relaxation of the stack in our DFT code, 10 runs (367 atoms): 356 to 975 s each on 16 vCPUs (Intel Xeon)."]}